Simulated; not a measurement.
{"formula": "Sr4FeSbO8", "space_group": "Cmmm", "property": "surface energy and band edges", "of": {"face": "(1 1 0)", "termination": "half a plane of Fe, with Sr at 0.74 Å beneath it as cut"}, "method": {"name": "r²SCAN+U (U = 2.5 eV on Fe) on a slab, with HSE06 for the band edges that are marked so", "program": "dft", "known_error": "Magnets with a gap are untested, and on ten faces of other crystals ionisation energies were on average 0.8 eV too low in r²SCAN and 0.4 eV off in HSE06, and up to 1.7 and 1.1 too low. No slab in those tests had a U."}, "notes": ["The slab was started in the crystal's magnetic order, and no other was tried at the face.", "The band edges are the crystal's own, and leave out the face's states in the gap.", "The moments are sizes, for each element's outermost atoms, however deep those lie. Each is within a sphere whose radius is about 0.4 of its atom's shortest bond, so a change in that bond at the face changes the value by that alone.", "The cut leaves half of one plane on each side, and a face that ends in a whole plane can have very different values.", "The cut breaks 20.7 Sr–O (2.68 to 2.81 Å) and 7.8 Fe–O (2.01 to 2.03 Å) bonds per nm², for the two new faces together.", "With a U, the d or f electrons at a face may have several states, and no other was sought.", "The slab is bare and stoichiometric. A learned potential (PET-OMat) chose its cut and starting positions, from which r²SCAN+U relaxed it, with its middle held. A reconstruction may have been missed.", "The values leave out spin–orbit coupling.", "The remaining notes are on the crystal's structure and ground state.", "In our tests on oxides, the gap in r²SCAN with a U missed measured ones by 0.5 eV on average, and was about as often too wide as too narrow.", "r²SCAN+U can choose the wrong magnetic order, or give one to a crystal that really has none."], "structure": {"cell": {"a": 5.604, "b": 12.591, "c": 5.602}, "sites": [["Sr", "4i", 0, 0.3529, 0], ["Sr", "4j", 0, 0.1445, 0.5], ["Fe", "2a", 0, 0, 0], ["Sb", "2c", 0.5, 0, 0.5], ["O", "4i", 0, 0.161, 0], ["O", "4j", 0, 0.3404, 0.5], ["O", "8o", 0.2523, 0, 0.2543]], "relaxed_in": "r²SCAN+U (U = 2.5 eV on Fe)", "starting_structure": "a guess, made by putting other elements into another crystal's structure, and relaxing or resizing it with learned potentials", "slab": {"atoms": 84, "thickness_A": 15.4, "surface_cell": {"a": 8.88, "b": 8.88, "gamma": 101.8}}}, "values": {"surface_energy_J_per_m2": 1.18, "ionisation_energy_eV": 3.77, "electron_affinity_eV": 1.25, "ionisation_energy_hse06_eV": 4.39, "electron_affinity_hse06_eV": 0.76, "gap_at_face_eV": 1.16, "empty_surface_states_below_conduction_bottom_eV": 1.36, "tensile_surface_stress_averaged_over_directions_N_per_m": -0.2, "outer_atoms_move_out_from_slab_middle_A": {"Fe": -0.39}, "moment_within_spheres_of_topmost_atoms_μB": {"Fe": 3.45}, "their_moment_within_spheres_in_the_crystal_μB": {"Fe": 3.98}}, "ground_state": {"method": "r²SCAN+U", "program": "dft", "energy_above_hull_meV_per_atom": 0, "magnetic_order": "antiferromagnetic"}, "run_times": {"this_property": ["The learned potential PET-OMat, first guess at the structure, which DFT may not use (28 atoms): 12 s on 4 vCPUs (AMD EPYC).", "The learned potential PET-OMat, screening and relaxations of candidate slabs, 4 runs: from 70 s (at most 96 atoms, 1 face) to 8.8 min (at most 200 atoms, 7 faces) on 16 vCPUs (AMD EPYC), summing to 16 min.", "r²SCAN+U relaxation in a fixed cell, 6 runs (spin-polarised, cell with vacuum): from 32 s (56 atoms, 9 k-points, 4 steps) to 9.6 min (56 atoms, 6 k-points, 25 steps) on 16 vCPUs, summing to 22 min.", "r²SCAN+U single point, 16 runs (spin-polarised): from 15 s (28 atoms, 45 k-points) to 12 min (84 atoms, 48 k-points, cell with vacuum) on 16 vCPUs, summing to 31 min.", "r²SCAN+U single point with band energies, 3 runs (84 atoms, spin-polarised, cell with vacuum): from 2.3 min (9 k-points, bands at 13 k-points) to 6.8 min (15 k-points, bands at 17 k-points) on 16 vCPUs (Intel Xeon), summing to 15 min.", "r²SCAN+U single point with band energies (28 atoms, 18 k-points, bands at 1 k-point, spin-polarised): 12 s on 4 vCPUs (AMD EPYC).", "HSE06 single point with band energies (28 atoms, 18 k-points, bands at 3 k-points, spin-polarised): 47 s on 16 vCPUs (Intel Xeon).", "HSE06 single point, 3 runs (56 atoms, spin-polarised, cell with vacuum): from 3.0 min (4 k-points) to 4.7 min (6 k-points) on 16 vCPUs, summing to 12 min.", "Together these used 26 vCPU-hours.", "These runs were for 3 cuts of its faces together."]}}